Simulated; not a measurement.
{"formula": "TmZn5", "space_group": "P6_3/mmc", "property": "orbital make-up of the electronic states", "method": {"name": "r²SCAN, with Löwdin's projections of the states", "program": "our DFT code", "known_error": "In our tests on 61 crystals, our DFT code and VASP agreed within 0.05 eV on a centre and 1 point on a share nine times in ten, but another choice of orbitals often changes a share by 10 to 60% of itself, and typically moves a centre by 0.1 eV, or by 0.3 for an early metal's d and 0.7 for a metal's p."}, "notes": ["Our DFT code projects the states on free atoms' orbitals, made orthogonal by Löwdin's method, and our own script averages over energy, so counts and shares are approximate.", "A shell's centre is the mean energy of the middle 80% of its filled states, over all its element's atoms, and its marks are the means around their 10% and 90% points. Its count includes its share of the bonds, so a formally empty shell has one too.", "In our tests against measurement (in arXiv:1505.05245 and arXiv:2007.11150), r²SCAN put the d states of Zn and Cd 1.6 to 3.2 eV too high.", "Energies are from the Fermi level, and states are counted down to −17 eV. A shell may have gaps between its marks, so its centre is a mean and needn't be a level. Weight in a distant band can pull a mark far out, and the centre too.", "Densities of states are of both spins, and are converged to about 5%, except beside narrow peaks and in dips. Those at the Fermi level are averaged over about 0.1 eV, so beside a steep edge they take in its tail.", "The d shell of Tm is wide enough to take in part of the neighbours' states, so its weight in the filled states and at the Fermi level can be too high.", "The remaining notes are on the crystal's structure and ground state.", "A real form can lie above another if it is made at high pressure or temperature. DFT can also misrank two forms, as r²SCAN puts rutile above anatase, and hcp Co above bcc.", "Tm is calculated as trivalent, with its 4f electrons held in the core, so their moment and levels are left out. Its PAW file is pslibrary's, regenerated with an added f projector that was set by agreement with VASP."], "caution": "Some of these results are doubtful; see the notes after them.", "structure": {"cell": {"a": 8.739, "c": 8.86}, "sites": [["Tm", "6h", 0.1901, 0.3802, 0.25], ["Zn", "2a", 0, 0, 0], ["Zn", "4f", "1/3", "2/3", 0.0144], ["Zn", "6g", 0.5, 0, 0], ["Zn", "6h", 0.5679, 0.1358, 0.25], ["Zn", "12k", 0.1605, 0.321, 0.5933]], "relaxed_in": "r²SCAN", "starting_structure": "a calculated one from the Materials Project"}, "values": {"filled_shells": {"Tm 5d": {"electrons_per_atom": 3.0, "centre_eV": -2.25, "lower_mark_eV": -6.7, "upper_mark_eV": -0.3}, "Zn 3d": {"electrons_per_atom": 10.0, "centre_eV": -7.72, "lower_mark_eV": -8.4, "upper_mark_eV": -7.2}}, "states_at_the_fermi_level_per_eV_per_atom": 0.24, "mean_states_per_eV_per_atom_in_ranges_from_the_fermi_level": {"−1.5 to 0 eV": 0.37, "−0.3 to 0 eV": 0.3, "0 to 0.3 eV": 0.22, "0 to 1.5 eV": 0.29}, "shares_at_the_fermi_level_percent": {"Tm 5d": 48, "Zn 3d": 2, "the rest": 49}, "states_at_the_fermi_level_per_eV_per_atom_of_its_element": {"Tm 5d": 0.71, "Zn 3d": 0.007}}, "ground_state": {"method": "r²SCAN", "program": "our DFT code", "energy_above_hull_meV_per_atom": 11, "magnetic_order_without_4f_moments": "none"}, "notes_on_the_results": {"notes": ["Within 1.5 eV of the Fermi level the density of states, per eV and atom and averaged over about 0.1 eV, is highest (0.49) at −1.20 eV. It stays above half of that from −2.78 to −0.03 eV, which reaches beyond those 1.5 eV. Within 1.5 eV of the Fermi level it is lowest (0.22) at +0.20 eV.", "The rest of the states lies in shells that aren't named, such as most elements' outer s, or in no orbital, as between the atoms. At the Fermi level it is so large that the named shells are a poor description. Most metals' empty p shells aren't projected on, so their neighbours' counts and shares take in part of that weight.", "The remaining notes are on the crystal's structure and ground state.", "Another structure of this formula, one built by analogy in space group P6/mmm, lies 8 meV per atom below the crystal."]}, "run_times": {"this_property": ["Our DFT code, r²SCAN single point with density of states (36 atoms, 100 k-points, 648-point k-mesh for the density of states): 79 s on 16 vCPUs (AMD EPYC)."]}}